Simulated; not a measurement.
{"formula": "CrXeF6", "space_group": "P2_1/c", "property": "dielectric response", "method": {"name": "r²SCAN+U+rVV10 (U = 1 eV on Cr) finite displacements for the vibrations and the Born charges, by forces and Berry phases, and HSE06 perturbation theory for the electronic permittivity, at 0 K, in its magnetic order", "program": "dft", "known_error": "In our tests of this method on magnetic insulators in which HSE06 gave a value, most of them with a U, the electronic permittivity was typically 5% from the measured one (12 crystals, whose mean errors reached 10%), and the static one typically 7% (15, many measured at room temperature, whose mean errors reached 21%), but no tested crystal was made of layers or chains."}, "notes": ["Perturbation theory here doesn't take r²SCAN with spin, so the electronic permittivity is HSE06's, on the same structure.", "The indices and the reflectance, at normal incidence, hold well below the gap and above the vibrations, and the polarisability is by Clausius and Mossotti's relation. A single permittivity is a mean over directions, and the single index and the reflectance follow from the mean electronic permittivity. The principal indices are listed lowest first, and the birefringence is their spread.", "Tensors have x along a and y in the plane of a and b, and a Born tensor is that of the atom at its site's listed position, with a row for each direction of the field. An element's sites are numbered in the structure's order.", "The listed frequencies are harmonic, at Γ and transverse, with each degenerate set given once. Stability away from Γ wasn't calculated.", "The values leave out spin–orbit coupling.", "The remaining notes are on the crystal's structure and ground state.", "In our tests on five chlorides and bromides, the gap in r²SCAN with a U was up to 1.5 eV too narrow. We have tested no fluoride, whose gap may be several eV too narrow.", "r²SCAN+U+rVV10 can choose the wrong magnetic order, or give one to a crystal that really has none."], "caution": "Some of these results are doubtful; see the notes after them.", "structure": {"cell": {"a": 7.339, "b": 7.192, "c": 12.325, "beta": 126.73}, "sites": [["Cr", "4e", 0.0119, 0.0942, 0.259], ["Xe", "4e", 0.3801, 0.6544, 0.6126], ["F", "4e", 0.0316, 0.1524, 0.8104], ["F", "4e", 0.1037, 0.1553, 0.1602], ["F", "4e", 0.1593, 0.549, 0.1887], ["F", "4e", 0.2715, 0.0475, 0.4087], ["F", "4e", 0.2953, 0.6488, 0.4147], ["F", "4e", 0.4744, 0.6508, 0.7973]], "relaxed_in": "r²SCAN+U+rVV10 (U = 1 eV on Cr)", "starting_structure": "a measured one from the Crystallography Open Database"}, "values": {"static_permittivity": 4.47, "electronic_permittivity": 2.45, "ionic_permittivity": 2.02, "refractive_index": 1.57, "principal_refractive_indices": [1.482, 1.516, 1.693], "birefringence": 0.21, "reflectance_below_the_gap": 0.049, "electronic_polarisability_Å3_per_formula_unit": 10.2, "static_permittivity_tensor": [[3.64, 0, -0.2], [0, 4.36, 0], [-0.2, 0, 5.42]], "electronic_permittivity_tensor": [[2.35, 0, -0.17], [0, 2.2, 0], [-0.17, 0, 2.81]], "born_charges_e": [{"site": "Cr", "mean": 3.83, "tensor": [[3.55, 0.12, -0.18], [-0.11, 4.05, 0.29], [0.57, -0.29, 3.89]]}, {"site": "Xe", "mean": 2.14, "tensor": [[1.62, -0.11, -0.65], [-0.08, 1.14, 0.07], [-0.95, 0.03, 3.65]]}, {"site": "F1", "mean": -1.15, "tensor": [[-0.41, -0.04, 0.03], [-0.03, -2.57, -0.06], [-0.01, 0.14, -0.49]]}, {"site": "F2", "mean": -0.91, "tensor": [[-1.25, -0.13, 0.42], [-0.17, -0.62, 0.08], [0.28, 0.06, -0.84]]}, {"site": "F3", "mean": -0.98, "tensor": [[-1.62, 0.14, 0.34], [0.15, -0.62, 0.03], [0.26, -0.01, -0.71]]}, {"site": "F4", "mean": -0.88, "tensor": [[-0.69, 0.06, -0.47], [0.08, -0.52, 0.22], [-0.55, 0.25, -1.44]]}, {"site": "F5", "mean": -1.23, "tensor": [[-0.68, 0.03, 0.15], [-0.02, -0.47, -0.15], [-0.06, -0.2, -2.55]]}, {"site": "F6", "mean": -0.81, "tensor": [[-0.53, 0.02, 0.37], [0.01, -0.38, -0.04], [0.45, 0, -1.52]]}], "infrared_active_frequencies_cm-1": [43, 48, 58, 64, 75, 90, 92, 98, 106, 110, 132, 155, 156, 167, 173, 179, 183, 191, 194, 216, 217, 225, 250, 251, 262, 276, 289, 292, 322, 328, 354, 358, 437, 472, 482, 508, 560, 567, 574, 631, 646, 707, 723, 733, 738], "permittivity_that_each_adds": [0.01, 0.01, 0.07, 0.01, 0.14, 0.0, 0.03, 0.0, 0.0, 0.02, 0.05, 0.03, 0.02, 0.05, 0.01, 0.01, 0.08, 0.03, 0.02, 0.02, 0.0, 0.05, 0.03, 0.11, 0.05, 0.05, 0.08, 0.16, 0.02, 0.0, 0.05, 0.01, 0.26, 0.0, 0.01, 0.26, 0.01, 0.05, 0.0, 0.0, 0.01, 0.0, 0.12, 0.0, 0.07], "other_optical_frequencies_cm-1": [24, 27, 43, 45, 56, 57, 67, 74, 81, 89, 98, 110, 115, 133, 152, 153, 164, 170, 186, 191, 193, 194, 205, 211, 233, 248, 256, 263, 276, 288, 293, 320, 328, 355, 358, 437, 441, 484, 508, 562, 566, 572, 632, 648, 708, 735, 745, 767], "highest_polar_longitudinal_frequency_cm-1": 781}, "ground_state": {"method": "r²SCAN+U+rVV10", "program": "dft", "energy_above_hull_meV_per_atom": 4, "magnetic_order": "antiferromagnetic"}, "notes_on_the_results": {"notes": ["Of the 2.02 that the ions add to the mean permittivity, 0.26 comes from the vibration at 437 cm⁻¹ (kinetic energy 92% F) and 0.26 from that at 508 cm⁻¹ (83% F and 17% Cr). The lowest vibration that adds 0.1 or more is at 75 cm⁻¹ (64% F and 26% Xe), and adds 0.14. The polar vibrations' mean frequency, weighted by what each adds and taken over inverse squares, is 190 cm⁻¹. That leaves out those under 75 cm⁻¹, which together add only 0.10.", "The lowest optical vibration's kinetic energy is 59% F, 22% Cr and 19% Xe, and the highest one's 68% F and 31% Cr.", "The lowest vibration at Γ, at 24 cm⁻¹, is too near zero to tell whether the crystal would distort.", "The structure's symmetry forbids piezoelectricity.", "For comparison, the crystal was relaxed again and calculated wholly in PBEsol, with a U of 2.8 eV on Cr, without dispersion forces. Its volume there is 16.9% larger. Its gap on the k-mesh is then 1.50 eV. That gives a mean electronic permittivity of 2.37 and no firm static one, with the lowest vibration at 14 cm⁻¹. That relaxation, and any run in PBEsol with phonons or Berry phases, count in this record's times, but not in its values.", "The remaining notes are on the crystal's structure and ground state.", "Its volume ends 5% smaller than in the measured structure from which it began. The calculation leaves out thermal and zero-point expansion."]}, "run_times": {"this_property": ["r²SCAN+U+rVV10 finite-difference Γ-point phonons with their ground state (32 atoms, 36 k-points, spin-polarised): 81 min on 16 vCPUs (Intel Xeon).", "r²SCAN+U+rVV10 single point with Berry-phase polarisation, 49 runs (32 atoms, 48 k-points, spin-polarised): 34 s to 2.2 min each on 16 vCPUs, summing to 67 min.", "HSE06 single point (32 atoms, 8 k-points, spin-polarised): 6.4 min on 16 vCPUs (Intel Xeon).", "HSE06 DFPT permittivity and Born charges with their ground state (32 atoms, 8 k-points, further k-points of its own for the field's response, spin-polarised): 14 min on 32 vCPUs (Intel Xeon).", "PBEsol+U single point, 2 runs (32 atoms, 24 k-points, spin-polarised): 70 to 82 s each on 4 vCPUs (Intel Xeon).", "PBEsol+U search for the lowest filling of the orbitals (32 atoms, 4 k-points, spin-polarised, light settings): 2.6 min on 4 vCPUs (Intel Xeon).", "PBEsol+U relaxation, 3 runs (32 atoms, spin-polarised): from 27 s (18 k-points, 2 steps) to 2.3 min (24 k-points, 14 steps) on 16 vCPUs (Intel Xeon), summing to 3.8 min.", "PBEsol+U single point with band energies, 2 runs (32 atoms, 72 k-points, spin-polarised): 1.8 min (bands at 39 k-points) and 2.6 min (bands at 70 k-points) on 16 vCPUs (Intel Xeon).", "PBEsol+U DFPT Γ-point phonons, permittivity and Born charges with their ground state (32 atoms, 24 k-points, further k-points of its own for the field's response, spin-polarised): 11 min on 16 vCPUs (Intel Xeon).", "Together these used 54 vCPU-hours."]}}